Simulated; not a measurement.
{"formula": "Ti4SbAsN2", "space_group": "P-6m2", "property": "electric field gradients and quadrupole couplings", "method": {"name": "r²SCAN", "program": "dft", "known_error": "In our tests on 74 crystals, 83 quadrupole couplings of various elements lay typically 10% from the measured ones, and within 25% four times in five, though small ones can be far off."}, "notes": ["The gradients are for atoms at rest. Vzz is the tensor's principal value of largest size. A coupling is the size of eQVzz/h, for the isotope's tabulated quadrupole moment Q (Stone, IAEA, INDC(NDS)-0833, 2021). A site's number counts its element's sites in the structure's order.", "Spin–orbit coupling is left out, which can move the gradients at and beside Sb. In our tests it moved some heavy elements' by next to nothing, and Bi's in Bi₂Se₃ by over half."], "caution": "Some of these results are doubtful; see the notes after them.", "values": {"sites": {"Ti1": {"Vzz_1e21_V_per_m2": 0.11, "asymmetry": 0.0, "isotope": "49Ti", "quadrupole_coupling_size_MHz": 0.67, "highest_NQR_line_MHz": 0.144}, "Ti2": {"Vzz_1e21_V_per_m2": 1.54, "asymmetry": 0.0, "isotope": "49Ti", "quadrupole_coupling_size_MHz": 9.2, "highest_NQR_line_MHz": 1.97}, "Sb": {"Vzz_1e21_V_per_m2": -20.5, "asymmetry": 0.0, "isotope": "121Sb", "quadrupole_coupling_size_MHz": 269, "highest_NQR_line_MHz": 80.7}, "As": {"Vzz_1e21_V_per_m2": -9.54, "asymmetry": 0.0, "Vzz_axis": "along c", "isotope": "75As", "quadrupole_coupling_size_MHz": 71.7, "highest_NQR_line_MHz": 35.9}, "N": {"Vzz_1e21_V_per_m2": -0.4, "asymmetry": 0.0, "isotope": "14N", "quadrupole_coupling_size_MHz": 0.198, "highest_NQR_line_MHz": 0.148}}}, "structure": {"cell": {"a": 3.222, "c": 12.157}, "sites": [["Ti", "2g", 0, 0, 0.3492], ["Ti", "2h", "1/3", "2/3", 0.1781], ["Sb", "1a", 0, 0, 0], ["As", "1d", "1/3", "2/3", 0.5], ["N", "2i", "2/3", "1/3", 0.2621]], "relaxed_in": "r²SCAN", "starting_structure": "a calculated one from the Open Quantum Materials Database"}, "ground_state": {"method": "r²SCAN", "program": "dft", "energy_above_hull_meV_per_atom": 114, "magnetic_order": "none"}, "notes_on_the_results": {"notes": ["By Löwdin's projections, As's p orbital along the axis of Vzz holds 1.39 electrons, and the two across it 1.23 each on average. These counts move charge from anions to cations, so they compare only between sites with like neighbours, and to about 0.03 electron. In our tests an imbalance of under 0.2 electron followed the gradient poorly.", "At Ti1, Ti2, Sb and N, a coarser mesh of k-points may change the gradient by up to a quarter, or by 0.04 × 10²¹ V/m² where it is small."]}, "run_times": {"this_property": ["r²SCAN single point with electric field gradients (8 atoms, 4,375 k-points): 22 s on 16 vCPUs (AMD EPYC).", "r²SCAN single point with electric field gradients (8 atoms, 2,400 k-points): 41 s on 4 vCPUs (AMD EPYC).", "r²SCAN single point (8 atoms, 900 k-points): 25 s on 4 vCPUs (Intel Xeon).", "Together these used 10 vCPU-minutes."]}}